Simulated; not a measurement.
{"formula": "Y3ReO7", "space_group": "C222_1", "property": "magnetic ground state among collinear orders", "method": {"name": "r²SCAN", "program": "dft", "known_error": "On insulators without a U in our tests, it told rightly whether a magnet has a net moment or is an antiferromagnet in 124 of 135, missed measured ordered moments by 0.4 μB on average, and gave an order to 9 of 22 that really have none. Its competing phases and elements may have used one too. Put on one zero, their energies agreed within 0.13 meV per atom in nine of ten, but about one magnetic run in fifty ended in another state."}, "notes": ["The moments are spins alone, and a site's is that within a sphere whose radius is about 0.4 of its atom's shortest bond. That holds only a third to three quarters of a 4d or 5d ion's spin.", "A label such as O4 counts that element's sites, in the structure's order.", "The values with spin–orbit coupling rest on a further run, with no atom moved and the spins started along c. All the others leave it out.", "The magnetic orders were compared without spin–orbit coupling, which is strong on Re, and can change which is lowest."], "caution": "Some of these results are doubtful; see the notes after them.", "values": {"magnetic_order": "antiferromagnetic", "kind_of_order_is_decided_in_this_method": true, "net_moment_μB_per_formula_unit": 0.0, "site_moments_μB": {"Re": [0.83, -0.83], "O4": [0.05, -0.05], "O5": [0.03, -0.03]}, "with_spin_orbit": {"sizes_of_spin_moments_μB": {"Re": 0.8}}, "without_it_on_the_same_k_points": {"sizes_of_spin_moments_μB": {"Re": 0.83}}, "list_of_orders": [{"order": "the ground state's order (spins opposed in all of the Re–Re pairs at 3.70 Å, none at 6.44 Å, none at 7.39 Å, all at 7.41 Å and all at 7.43 Å)", "energy_meV_per_magnetic_atom": -36}, {"order": "spins opposed in all of the Re–Re pairs at 3.70 Å, half at 6.44 Å, none at 7.39 Å, half at 7.41 Å and half at 7.43 Å", "energy_meV_per_magnetic_atom": -35}, {"order": "spins opposed in all of the Re–Re pairs at 3.70 Å, all at 6.44 Å, none at 7.39 Å, none at 7.41 Å and none at 7.43 Å", "energy_meV_per_magnetic_atom": -33}, {"order": "spins opposed in half of the Re–Re pairs at 3.70 Å, none at 6.44 Å, all at 7.39 Å, half at 7.41 Å and half at 7.43 Å", "energy_meV_per_magnetic_atom": -21}, {"order": "parallel spins", "energy_meV_per_magnetic_atom": 0}]}, "structure": {"cell": {"a": 7.478, "b": 10.467, "c": 7.395}, "sites": [["Y", "4a", 0.0379, 0, 0], ["Y", "8c", 0.2321, 0.2676, 0.7569], ["Re", "4a", 0.502, 0, 0], ["O", "4b", 0, 0.13, 0.25], ["O", "4b", 0, 0.5727, 0.25], ["O", "4b", 0, 0.8631, 0.25], ["O", "8c", 0.1748, 0.3705, 0.038], ["O", "8c", 0.2029, 0.378, 0.4762]], "relaxed_in": "r²SCAN", "starting_structure": "a calculated one from the Materials Cloud three-dimensional crystals database, as copied in the data set Massive Atomic Diversity"}, "ground_state": {"method": "r²SCAN", "program": "dft", "energy_above_hull_meV_per_atom": 24}, "notes_on_the_results": {"notes": ["By their coarse meshes of k-points, the list's energies can be several meV off.", "Spins are opposed in all of the Re–Re pairs at 3.70 Å. The spins form alternating (001) layers, 3.7 Å apart.", "This is the lowest state found from 12 collinear starts. The list's distances and energies, per Re, are from rougher runs with fewer k-points, on the structure relaxed from parallel spins. With the two compared states relaxed and with the full k-points, this state lies 42 meV per Re below parallel spins. The list leaves out further states, from −19.8 up. In the list, the state at 0 is a metal.", "Without a U, the gap in r²SCAN of a compound with moments on an open d shell can be several times too narrow."]}}